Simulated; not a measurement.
{"formula": "TlAlSiO4", "space_group": "Pnma", "property": "point defect", "of": {"defect": "Pb on Tl's site"}, "method": {"name": "r²SCAN supercell at one k-point, searched from several starting structures in PBEsol, corrected for its size, and set against HSE06's band edges", "program": "VASP 6.6.1, with our DFT code for the band edges and the permittivity, and pydefect 0.10.1 for the correction"}, "notes": ["Charges from +1 to −1 were calculated, in a supercell of 56 atoms whose images lie 9.8 Å apart. There, at one mean-value k-point, away from Γ, VASP relaxed twelve defect structures with PBEsol, and then, with r²SCAN, the best at each charge that the defect held. A relaxation stops, often at its first step in the second functional, once it is predicted to gain under 4 meV more in the first or 8 meV in the second, and that gain is counted. One that runs out of steps may have up to 50 meV left. The size correction (after Kumagai and Oba) uses a static permittivity of 10 to 23 by axis.", "Spin–orbit coupling is left out, and could move a level in the 6p shell of Pb by half an eV or more, though hardly one in its 6s shell.", "Only the nearest neighbours are listed, so longer bonds may be left out. In such a compound of Tl, HSE06's gap may be too wide as well as too narrow, and the levels' depths err with it. The edges' error also passes into the formation energies of charged states, and of those with a shallow or localised carrier.", "The remaining notes are on the crystal's structure and ground state.", "The gap in r²SCAN is typically 20 to 30% too narrow, by our tests.", "With spin–orbit coupling a gap in r²SCAN is usually too narrow, so it needn't be nearer the real one than the gap without."], "caution": "The crystal's structure or ground state is in some doubt; see the notes after the results.", "values": {"host_band_gap_eV": 4.82, "stable_charges": [1, 0], "further_charges_may_be_stable": true, "transition_levels": [{"charges": "+1/0", "above_valence_band_eV": 3.66, "below_conduction_band_eV": 1.17, "kind": "electron localised at the defect"}], "formation_energy_with_fermi_level_at_valence_band_top_eV": {"+1": -2.81, "0": 0.85, "-1": 6.02}, "formation_energy_with_fermi_level_in_mid_gap_eV": -0.39, "growth_for_these_energies": {"favours_the_defect": "most", "chemical_potentials_from_elements_at_0_K_eV": {"Pb": 0.0, "Tl": -0.17}, "in_equilibrium_with": ["elemental Pb", "solid PbAl₂Si₂O₈ from the Materials Project"]}, "unpaired_electrons": {"+1": 0, "0": 1}, "capture_of_a_carrier": {"charge_before": 0, "captures": "hole", "zero_phonon_line_eV": 3.66, "relaxation_energy_eV": 1.28, "mean_phonon_energy_meV": 37, "huang_rhys_factor": null, "classical_barrier_to_nonradiative_capture_eV": 1.1, "emission_peak_if_radiative_eV": 2.38, "emission_width_at_300_K_eV": 0.65}}, "structure": {"cell": {"a": 8.198, "b": 5.408, "c": 9.51}, "sites": [["Tl", "4c", 0.009, 0.25, 0.1834], ["Al", "4c", 0.3079, 0.25, 0.9124], ["Si", "4c", 0.2087, 0.25, 0.5731], ["O", "4c", 0.0148, 0.25, 0.562], ["O", "4c", 0.269, 0.25, 0.734], ["O", "8d", 0.2146, 0.5075, 0.9932]], "relaxed_in": "r²SCAN", "starting_structure": "a measured one from the Crystallography Open Database"}, "ground_state": {"method": "r²SCAN", "program": "our DFT code", "energy_above_hull_meV_per_atom": 0, "magnetic_order": "none"}, "notes_on_the_results": {"notes": ["Aligned by the mean electrostatic potential, HSE06's valence-band top lies 0.66 eV below r²SCAN's, and its conduction-band bottom 0.21 eV above r²SCAN's, whose gap is 3.95 eV with the supercell's settings. These values leave out spin–orbit coupling, which narrows the ground state's gap by 0.22 eV. Unless it is said below, a deep level stays put while those edges move, so its depth changes by that edge's shift.", "At the level (+1/0) the electron is localised on a single Pb (one with 4 O neighbours). Its energy is taken from the orbital that it fills, in the distorted cell with that orbital empty, since r²SCAN would spread it out, and moves with the conduction-band bottom from r²SCAN to HSE06. It isn't known whether the defect can turn negative, since no starting structure put a second electron into the first one's distortion.", "At a charge of +1, it has 6 O at 2.51 to 2.99 Å, where Tl had 6 O at 2.81 to 3.30 Å, and lies 0.4 Å off the site. At a charge of 0 the defect has the localised electron. 69% of its orbital is on one Pb, with 8% on one Tl nearby. The Pb's 4 bonds to O, of 2.51 to 2.62 Å, change by between −0.08 and +0.87 Å. The Pb moves 0.82 Å relative to those neighbours.", "At a charge of −1 it or the atoms near it can rearrange, but the best such structure that was found misses being stable by 0.34 eV where it comes nearest: it has 5 O at 2.67 to 3.19 Å, where Tl had 6 O at 2.81 to 3.30 Å (of which 4 O are now 3.53 to 3.60 Å away), and lies 0.8 Å off the site, and one Tl atom has moved 0.9 Å towards the defect's site.", "At a charge of 0 the defect can capture a hole from the valence-band top, which frees 3.66 eV. The atoms then move, by 11.7 amu^½ Å in mass-weighted distance, and give 1.28 eV to phonons, so the emission peaks at 2.38 eV. Of that relaxation, 0.48 eV is the correction for the cell's size, mostly for the ions' polarisation beyond it. The motion and its forces are only those within the cell. By the forces that set off that motion, the phonons' mean energy is 37 meV, and so the Huang–Rhys factor is 35. That makes the band 0.51 eV wide at half its height in the cold, and 0.65 eV at 300 K. The two states' parabolas cross 1.1 eV up, which is the classical barrier to capture without light. Any error in HSE06's gap passes into these energies. Stiff modes rule the phonons' mean energy, and far softer ones the atoms' motion, so that Huang–Rhys factor can't be trusted. The hole is taken from its band's edge, though by this method it first traps itself in this crystal, by at least 1.06 eV, which would lower the zero-phonon line by as much. In our tests in GaN, this method's emission peaks were 0.15 to 0.9 eV too low.", "O₂ is taken as no richer than at 1000 K and 1 bar, and all else is at 0 K. With the Fermi level less than 2.81 eV above the valence-band top its energy is below zero, so it would form until it had pushed the Fermi level back.", "The remaining notes are on the crystal's structure and ground state.", "The crystal's relaxation began in space group P2_1/c with 28 atoms in the primitive cell, and ended within 0.03 Å of the higher symmetry of space group Pnma.", "Learned potentials relaxed some other structures of this formula and put them higher, and DFT didn't calculate them, so one may still be lower."], "on_the_method": {"known_error": "Twenty donors' levels were 0.15 eV from measured ones on average, but the seven deeper than 0.1 eV were 0.4 off and the worst 1.4; formation energies were 0.5 eV off for Schottky and Frenkel pairs, nearly all in halides, and a like calculation of neutral oxygen vacancies was 0.8 eV off."}}, "run_times": {"this_property": ["Our DFT code, r²SCAN single point (28 atoms, 24 k-points): 19 s on 4 vCPUs (Intel Xeon).", "Our DFT code, r²SCAN single point (28 atoms, 90 k-points): 19 s on 16 vCPUs (Intel Xeon).", "Our DFT code, HSE06 single point (28 atoms, 18 k-points): 2.0 min on 16 vCPUs (Intel Xeon).", "Our DFT code, r²SCAN single point with band energies (28 atoms, 54 k-points, bands at 4 k-points): 13 s on 16 vCPUs (Intel Xeon).", "Our DFT code, r²SCAN DFPT Γ-point phonons, permittivity and Born charges with their ground state (28 atoms, 24 k-points, further k-points of its own for the field's response): 62 s on 16 vCPUs (AMD EPYC).", "pydefect, finite-size charge corrections, 18 runs: 2 to 4 s each on 4 vCPUs, summing to 43 s.", "Its runs, timed or not, include those on the perfect crystal, and any on an element, but not those behind its hull of competing phases."]}}